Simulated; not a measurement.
{"formula": "Sc2ZrAgO", "space_group": "P4/mmm", "property": "electric field gradients and quadrupole couplings", "method": {"name": "r²SCAN", "program": "dft", "known_error": "In our tests on 74 crystals, 83 quadrupole couplings of various elements lay typically 10% from the measured ones, and within 25% four times in five, though small ones can be far off."}, "notes": ["The gradients are for atoms at rest. Vzz is the tensor's principal value of largest size. A coupling is the size of eQVzz/h, for the isotope's tabulated quadrupole moment Q (Stone, IAEA, INDC(NDS)-0833, 2021)."], "caution": "Some of these results are doubtful; see the notes after them.", "values": {"sites": {"Sc": {"Vzz_1e21_V_per_m2": 1.72, "asymmetry": 0.11, "Vzz_axis": "at right angles to c", "isotope": "45Sc", "quadrupole_coupling_size_MHz": 9.16, "highest_NQR_line_MHz": 1.96}, "Zr": {"Vzz_1e21_V_per_m2": -1.81, "asymmetry": 0.0, "isotope": "91Zr", "quadrupole_coupling_size_MHz": 7.72, "highest_NQR_line_MHz": 2.32}, "Ag": {"Vzz_1e21_V_per_m2": 3.5, "asymmetry": 0.0}, "O": {"Vzz_1e21_V_per_m2": 0.18, "asymmetry": 0.0, "isotope": "17O", "quadrupole_coupling_size_MHz": 0.111, "highest_NQR_line_MHz": 0.033}}}, "structure": {"cell": {"a": 4.381, "c": 4.445}, "sites": [["Sc", "2e", 0, 0.5, 0.5], ["Zr", "1a", 0, 0, 0], ["Ag", "1c", 0.5, 0.5, 0], ["O", "1b", 0, 0, 0.5]], "relaxed_in": "r²SCAN", "starting_structure": "a calculated one from the Alexandria database"}, "ground_state": {"method": "r²SCAN", "program": "dft", "energy_above_hull_meV_per_atom": 79, "magnetic_order": "none"}, "notes_on_the_results": {"notes": ["Among the atoms of Sc, Vzz lies along 2 different directions.", "At Zr, Ag and O, a coarser mesh of k-points may change the gradient by up to a quarter, or by 0.04 × 10²¹ V/m² where it is small."]}, "run_times": {"this_property": ["r²SCAN single point with electric field gradients, 2 runs (5 atoms): 12 s (2,178 k-points) and 22 s (4,394 k-points) on 4 vCPUs (AMD EPYC)."]}}